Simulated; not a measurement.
{"formula": "SbPS", "space_group": "P1", "property": "band gap", "method": {"name": "HSE06, without phonons or spin–orbit coupling, but for the values that name the coupling", "program": "dft", "known_error": "In our tests on 150 semiconductors to which it gave 1 to 4 eV, HSE06 missed the measured gap by 0.3 eV on average, and was up to about 1 eV too narrow in ionic ones."}, "notes": ["HSE06's band edges were sought on its k-mesh, at points where the ground state's bands lie at or near their edges, and where its own levels pointed to a narrower gap. So a place that symmetry doesn't fix is usually taken from those bands, and is only rough.", "The change that spin–orbit coupling makes to the gap is from HSE06 made self-consistent with it.", "In our tests on 16 gaps under 4 eV, HSE06 with the coupling was 0.2 eV narrower than measured on average, and it can be 1 eV narrower in an ionic crystal.", "Coordinates of k are in the reciprocal axes of the conventional cell."], "structure": {"cell": {"a": 4.489, "b": 5.97, "c": 6.782, "alpha": 107.88, "beta": 91.25, "gamma": 112.28}, "sites": [["Sb", "1a", 0, 0, 0], ["Sb", "1a", 0.4163, 0.5598, 0.733], ["P", "1a", 0.0451, 0.5843, 0.0148], ["P", "1a", 0.4381, 0.703, 0.2799], ["S", "1a", 0.1951, 0.7753, 0.542], ["S", "1a", 0.7427, 0.0888, 0.3142]], "relaxed_in": "r²SCAN+rVV10", "starting_structure": "a calculated one from the Alexandria database"}, "values": {"band_gap_eV": 1.59, "gap_type": "indirect", "valence_top_at": "near k = (0.49, −0.3, 0)", "conduction_bottom_at": "near k = (0.02, −0.48, 0.17)", "least_direct_gap_eV": 1.83, "least_direct_gap_at": "near k = (0.49, −0.37, 0)", "band_gap_with_spin_orbit_eV": 1.46, "least_direct_gap_with_spin_orbit_eV": 1.74}, "ground_state": {"method": "r²SCAN+rVV10", "program": "dft", "energy_above_hull_meV_per_atom": 116, "band_gap_eV": 1.17, "band_gap_with_spin_orbit_eV": 1.05, "magnetic_order": "none"}, "run_times": {"this_property": ["HSE06 single point with band energies, 2 runs (6 atoms): 9 s (24 k-points, bands at 4 k-points) and 21 s (120 k-points, bands at 8 k-points) on 16 vCPUs (AMD EPYC).", "HSE06+SOC single point with band energies (6 atoms, 24 k-points, bands at 4 k-points): 51 s on 16 vCPUs (AMD EPYC).", "Together these used 22 vCPU-minutes."]}}